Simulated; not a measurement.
{"property": "adsorption energy", "adsorbate": "Ga(NEt2)3", "adsorbate_name": "tris(diethylamido)gallium", "adsorbate_formula": "C12H30GaN3", "surface": "bare Cu(111)", "series": ["Adsorption of compounds of Ga on bare Cu(111), changing the ligands", "Adsorption of Ga(NEt2)3 on the metals, nitrides and oxides that meet in selective deposition, changing the surface"], "definition": "The energy of the slab with one adsorbate, less those of the relaxed clean slab and the free adsorbate, so that a negative one means binding. It has no zero-point, thermal or spin–orbit term.", "method": "Plane-wave PAW DFT, with a dipole correction and Gaussian smearing of 0.2 eV, extrapolated to none. r²SCAN+rVV10 relaxed the slabs at a cutoff of 570 eV with a shifted 2×2 mesh, and their energies are single points with a shifted 3×3 mesh. rev-vdW-DF2 and vdW-DF2 each relaxed the lowest structure and its references again, with no search of its own (so a looser form may be lower in it) and with the slab scaled to its own lattice, at 510 eV (570 for vdW-DF2). The free adsorbate is in a box, at Γ with 0.01 eV of smearing, relaxed from a conformer that the learned potential OrbMol chose. The DFT code's cutoffs are the middle of a smooth edge, and its single points have its search for lower electronic states. The slab's runs have no spin.", "slab": "The slab was cut from the bulk crystal, with 4 atomic layers. The lowest 2 are held at the bulk's places. Its pattern was then repeated in a wider cell. Its cell has 108 Cu, and one adsorbate on one side, which is 0.67 per nm².", "search": "The learned potential PET-MAD with D3 and another learned potential proposed poses from 240 starts and 48 further moves. DFT took a few steps in 10 trials, and went on to relax 2. The search was for the whole molecule, and didn't look for its reactions, whose products may lie much lower. Starts were put in contact, so a barrier may lie between the gas and a structure here.", "known_errors": "Against 16 measured energies of NH₃ and small organic molecules on Cu, Ag, Au and Pt, r²SCAN+rVV10 failed our check. It missed them by 0.22 eV on average (31% of their mean), always binding too strongly, and changes between like cases by 0.22 eV (42%). The other methods' errors in the energies were 11% in rev-vdW-DF2, 34% in vdW-DF2 and 55% in RPBE (4 cases). None of those adsorbates had Ga. Against the RPA on its own structures, on Cu, Ru, Mo and TiN, r²SCAN+rVV10 bound molecules more strongly by 0.42 eV on average (44%, in 38 cases), and atoms and radicals by 0.45 eV (12%, in 17). rev-vdW-DF2 did so by 21% and 13%. In 70 random cases, two searches that were at least as thorough as this one differed by over 0.05 eV in five (by up to 1.2 eV, or about 50%), and in a sixth only one of them found a minimum with the molecule whole. So a lower structure is missed in a few per cent or more. In 25 cases, 1.3 to 2 times the area moved the energy by 0.02 eV on average (1%), and 0.19 at most. On ten metallic faces two more held layers moved CO's and O's energies by 0.06 eV on average (2%), and by 0.13 at most.", "notes": ["The energies count from a single molecule, but its vapour can be largely dimers or larger clusters, from which it would bind less strongly."], "adsorption_energy_eV": {"r²SCAN+rVV10": -2.25, "rev-vdW-DF2": -1.67, "vdW-DF2": -0.88}, "agreement": "The 3 functionals agree on the sign. They span 1.37 eV, or 61% of r²SCAN+rVV10's value.", "log10_of_the_desorption_rate_per_s": {"about": "Only an estimate, which takes the binding energy for the barrier. Its prefactor of 1e16 per second is assumed, and could be off by two or three powers of ten. Each 0.1 eV of error in the energy is about another, and r²SCAN+rVV10 mostly binds too strongly, so the true rate is probably higher, and may lie outside the range. A reaction may come first.", "150 °C": {"r²SCAN+rVV10": -11, "range_over_the_functionals": [-11, 6]}, "300 °C": {"r²SCAN+rVV10": -4, "range_over_the_functionals": [-4, 8]}}, "in_r²SCAN+rVV10": {"geometry": {"about": "A bond here is a distance within 0.4 Å of the sum of two covalent radii, or 0.3 Å with H.", "binding": "Its Ga is bonded to 3 Cu of the surface; 2 of its N are each bonded to 1 Cu of the surface.", "bonds_to_the_surface": {"adsorbate Ga (which had bonds to 3 N) to surface Cu": {"ang": [2.49, 2.64, 2.71], "bond_index_ICOBI": [0.38, 0.14, 0.11]}, "adsorbate N (which had bonds to 2 C and 1 Ga) to surface Cu": {"ang": [2.12, 2.13], "bond_index_ICOBI": [0.19, 0.19]}}, "height_of_its_lowest_Ga_over_the_outermost_Cu_ang": 2.28, "its_most_changed_bonds_free_and_adsorbed_ang": {"Ga–N": [[1.829, 1.997], [1.831, 1.994], [1.828, 1.891]], "C–N": [[1.452, 1.483], [1.452, 1.478], [1.452, 1.474], [1.453, 1.473]], "C–H": [[1.103, 1.09], [1.103, 1.092], [1.092, 1.102], [1.093, 1.103]]}, "largest_move_in_the_slab_but_for_H_ang": {"Cu": 0.29}, "shortest_distance_to_its_periodic_images_ang": 4.41}, "parts_of_the_energy_eV": {"straining_the_slab": 0.33, "straining_the_adsorbate": 2.08, "between_its_periodic_images_without_the_slab": -0.02, "joining_the_two_in_those_shapes": -4.64}, "rVV10's_term_within_the_whole_eV": -1.27, "bader_charges_e": {"net_on_the_adsorbate's_atoms": -0.21, "at_its_closest_bonds_before_and_after": {"adsorbate N (which had bonds to 2 C and 1 Ga)": [-1.26, -1.17], "adsorbate Ga (which had bonds to 3 N)": [1.62, 1.37], "surface Cu": [-0.03, -0.16]}}, "dipole_of_the_free_adsorbate_debye": 0.34, "work_function_clean_and_covered_eV": [4.94, 3.87], "d_band_centre_of_the_clean_site_from_the_fermi_level_eV": {"Cu": -2.6}, "other_relaxed_structures": [{"binding": "Its Ga is bonded to 3 Cu of the surface; 2 of its N are each bonded to 1 Cu of the surface.", "closest_bonds": ["adsorbate Ga (which had bonds to 3 N) to surface Cu, 2.57 Å", "adsorbate N (which had bonds to 2 C and 1 Ga) to surface Cu, 2.12 Å"], "energy_from_the_same_zero_eV": -2.07}], "structure": {"about": "In Å, from the slab's nearest atom, with z along the outward normal.", "cell_ang": [[13.081, 0.0, 0.0], [-6.541, 11.329, 0.0], [0.0, 0.0, 30.0]], "adsorbate": ["Ga -0.48 -1.63 2.02", "C 0.46 -5.24 2.96", "C 1.17 -3.89 2.93", "N 0.36 -2.75 3.29", "C -0.20 -2.82 4.63", "C 0.84 -3.07 5.73", "H 0.11 -5.50 3.97", "H 1.13 -6.04 2.63", "H -0.41 -5.23 2.30", "H 1.56 -3.72 1.91", "H 2.07 -3.94 3.57", "H -0.70 -1.87 4.84", "H -0.97 -3.60 4.73", "H 0.36 -2.97 6.71", "H 1.25 -4.08 5.67", "H 1.67 -2.37 5.68", "C 0.29 2.64 2.75", "C -0.37 1.28 2.82", "N 0.32 0.20 2.09", "C 1.74 0.10 2.49", "C 2.01 0.07 3.98", "H 1.29 2.67 3.17", "H 0.37 3.01 1.72", "H -0.33 3.37 3.29", "H -0.46 1.00 3.88", "H -1.37 1.36 2.42", "H 2.15 -0.82 2.04", "H 2.31 0.92 2.03", "H 1.81 1.03 4.46", "H 3.05 -0.18 4.16", "H 1.39 -0.69 4.46", "C -4.42 -3.13 2.70", "C -2.92 -2.89 2.66", "N -2.47 -1.58 2.13", "C -3.26 -0.48 2.71", "C -3.15 -0.32 4.22", "H -4.92 -2.55 3.48", "H -4.62 -4.19 2.88", "H -4.91 -2.86 1.75", "H -2.54 -3.02 3.68", "H -2.44 -3.68 2.06", "H -2.96 0.45 2.21", "H -4.31 -0.62 2.43", "H -3.52 -1.20 4.75", "H -3.75 0.53 4.54", "H -2.12 -0.15 4.53"], "nearest_atoms_of_the_slab": ["Cu 0.00 0.00 0.00", "Cu -2.29 -1.37 0.01", "Cu -0.05 2.49 -0.31", "Cu -4.45 -2.59 -0.32", "Cu 2.14 -3.85 -0.28", "Cu 2.17 1.23 -0.31", "Cu -2.22 -3.88 -0.30", "Cu 2.15 -1.35 -0.29", "Cu -0.04 -2.58 -0.24", "Cu -0.05 -5.11 -0.29", "Cu -2.25 1.21 -0.29", "Cu -4.44 -0.05 -0.29", "Cu 2.15 3.73 -0.29", "Cu -6.61 -3.85 -0.29", "Cu -0.06 4.99 -0.29", "Cu -6.61 -1.32 -0.28", "Cu -4.41 -5.11 -0.30", "Cu 2.13 -6.37 -0.28", "Cu 4.32 -0.06 -0.29", "Cu -2.23 -6.37 -0.27", "Cu -2.24 3.72 -0.28", "Cu 4.33 2.46 -0.28", "Cu -0.05 -7.62 -0.28", "Cu -4.42 2.46 -0.27", "Cu 4.32 -2.59 -0.27", "Cu 4.31 -5.10 -0.27"]}}, "as_the_other_functionals_relaxed_it": {"rev-vdW-DF2": {"lattice_longer_by_percent": 1.3, "binding": "Its Ga is bonded to 2 Cu of the surface; 2 of its N are each bonded to 1 Cu of the surface.", "bond_from_its_Ga_to_Cu_ang": 2.53}, "vdW-DF2": {"lattice_longer_by_percent": 5.4, "binding": "Its Ga is bonded to 1 Cu of the surface; 2 of its N are each bonded to 1 Cu of the surface.", "bond_from_its_Ga_to_Cu_ang": 2.63}}, "orbital_levels_from_the_vacuum_eV": {"about": "An empty level within 1.2 eV of the vacuum is left out.", "r²SCAN+rVV10": {"free_adsorbate": {"highest_filled": -4.58}}}, "runs_below": "They are those on the slab with its adsorbate, and any that ran out of memory. The references' had like inputs, and are left out with their warnings. The first steps were stopped after six on purpose, which the DFT code can call a failure.", "run_times": ["relaxations with a learned potential, and not DFT (154 atoms): 68 s on one shared H100.", "search for poses with the learned potential PET-MAD-S 1.6.0 and D3 (154 atoms): 2,186 s on 16 vCPUs (AMD EPYC).", "r²SCAN+rVV10 first steps from several poses in the DFT code, 3 runs (154 atoms): 1,465 to 4,129 s each on 8 vCPUs (AMD EPYC).", "r²SCAN+rVV10 relaxation, 2 runs (154 atoms): 316 to 1,458 s each on 8 vCPUs (AMD EPYC).", "r²SCAN+rVV10 single point, 2 runs (154 atoms): 716 to 1,271 s each on 16 vCPUs (AMD EPYC, Intel Xeon).", "rev-vdW-DF2 relaxation (154 atoms): 1,531 s on 8 vCPUs (AMD EPYC).", "rev-vdW-DF2 single point (154 atoms): 76 s on 32 vCPUs (AMD EPYC).", "run in the DFT code that needed more memory: 153 s on 8 vCPUs (AMD EPYC).", "vdW-DF2 relaxation (154 atoms): 1,357 s on 16 vCPUs (AMD EPYC).", "vdW-DF2 single point (154 atoms): 109 s on 32 vCPUs (AMD EPYC)."]}